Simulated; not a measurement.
{"formula": "WRuIr6", "space_group": "P4/mmm", "property": "Mössbauer parameters", "of": {"nucleus": "193Ir"}, "method": {"name": "r²SCAN", "program": "dft", "known_error": "These runs use's own PAW data, which differ from the ground state's."}, "notes": ["Spin–orbit coupling is left out, which can move the gradients at and beside W and Ir. In our tests it moved some heavy elements' by next to nothing, and Bi's in Bi₂Se₃ by over half."], "caution": "Some of these results are doubtful; see the notes after them.", "structure": {"cell": {"a": 5.447, "c": 3.847}, "sites": [["W", "1a", 0, 0, 0], ["Ru", "1c", 0.5, 0.5, 0], ["Ir", "2f", 0, 0.5, 0], ["Ir", "4k", 0.25, 0.25, 0.5]], "relaxed_in": "r²SCAN", "starting_structure": "a calculated one from the Alexandria database"}, "values": {"sites": {"Ir1": {"isomer_shift_mm_per_s": 0.43, "quadrupole_splitting_mm_per_s": -0.26, "Vzz_1e21_V_per_m2": -1.64, "asymmetry": 0.33, "Vzz_axis": "at right angles to c (towards a neighbouring W)"}, "Ir2": {"isomer_shift_mm_per_s": 0.41, "quadrupole_splitting_mm_per_s": 0.38, "Vzz_1e21_V_per_m2": 2.36, "asymmetry": 0.48, "Vzz_axis": "at right angles to c"}}, "mean_isomer_shift_mm_per_s": 0.41}, "ground_state": {"method": "r²SCAN", "program": "dft", "energy_above_hull_meV_per_atom": 54, "magnetic_order": "none"}, "notes_on_the_results": {"notes": ["The parameters are for atoms at rest. Velocities are for the γ ray of 73 keV. The splitting has the sign of eQVzz, for the ground level's tabulated quadrupole moment Q of +751 mb (Stone, IAEA, INDC(NDS)-0833, 2021). A site's number counts its element's sites in the structure's order.", "At Ir1, a coarser mesh of k-points changes the quadrupole splitting by 0.02 mm/s.", "By Löwdin's projections in the DFT code, Ir1's d orbitals hold 7.85 electrons, and dxy + dx²−y² − (dxz + dyz)/2 − dz² is −0.02, with z along the axis of Vzz; Ir2's d orbitals hold 7.85 electrons, and dxy + dx²−y² − (dxz + dyz)/2 − dz² is +0.03, with z along the axis of Vzz. These counts move charge from anions to cations, so they compare only between sites with like neighbours, and to about 0.03 electron. A positive imbalance makes Vzz more positive, but uneven p orbitals, which aren't counted, often outweigh it.", "The isomer shift is against Ir metal, from the density at the nucleus by a straight line that is fitted to the measured shifts of 7 sites. So few sites make the known error itself unsure, and five of them are complex ions, which we calculated in salts of our own choice."]}, "run_times": {"this_property": ["r²SCAN single point with electric field gradients (8 atoms, 3,388 k-points): 2.2 min on 4 vCPUs (Intel Xeon).", "r²SCAN single point with electric field gradients on a coarser k-mesh as a check (8 atoms, 1,620 k-points): 40 s on 4 vCPUs (Intel Xeon).", "r²SCAN single point (8 atoms, 784 k-points): 30 s on 4 vCPUs (Intel Xeon).", "Together these used 14 vCPU-minutes."]}}